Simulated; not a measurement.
{"formula": "Ru2ZrAl", "space_group": "P4/mmm", "property": "optical response and colour of a metal", "method": {"name": "r²SCAN", "program": "dft", "known_error": "In our tests on 21 metals, its reflectance near 633 nm missed the measured one by 4 percentage points in the median, but by 19 to 28 in copper, TiN and AuAl₂, and in an earlier test by 38 in VN."}, "notes": ["The spectrum is that of independent particles, without local fields or spin–orbit coupling. The free electrons' damping isn't calculated, but taken as 0.1 eV. The transitions between bands are smeared by 0.1 eV, and their lifetimes, which would smooth peaks and dips, are left out.", "A reflectance is a flat surface's at normal incidence, and the colour is that of its mirror reflection in daylight. They and ε are means over polarisations. The film is free-standing and has that mean ε, and the sunlight is AM1.5G. The sphere is far smaller than the wavelength, and a value for a range is a mean over photon energy.", "The lowest plasmon is taken as the first energy at which ε₁ rises through zero with an ε₂ under 2, or under 5 if that zero is sharp. The strongest peak of energy loss can lie far higher. Over 8 eV ε₁ often grazes zero, so the plasmon can be many eV wide, and another zero could have counted. Its energy hasn't been tested against measurement."], "caution": "The crystal's structure or ground state is in some doubt; see the notes after the results.", "values": {"unscreened_plasma_energy_of_free_electrons_eV": 5.21, "least_unscreened_plasma_energy_over_polarisations_eV": 5.1, "polarisation_of_plasmon_and_onset": "none, as they are those of the mean ε", "lowest_plasmon_eV": 20.62, "interband_onset_eV": null, "reflectance_percent": {"450 nm": 52, "550 nm": 46, "633 nm": 46, "650 nm": 45}, "permittivity_at_633_nm": {"ε1": 12, "ε2": 17}, "interband_ε2": {"0.5 eV": 30, "0.75 eV": 16, "1 eV": 11, "1.25 eV": 8.3, "1.5 eV": 9.6, "2 eV": 16, "3 eV": 20, "5 eV": 13}, "colour_CIELAB": {"L*": 74, "a*": 0, "b*": -5, "C*": 5}, "sunlight_absorbed_by_an_opaque_piece_percent": 48, "daylight_through_a_10_nm_film_percent": 23, "width_of_hyperbolic_range_eV": 0.0, "absorption_of_a_small_sphere_in_water_um2_per_um3": {"400 to 700 nm": 9.1, "700 to 1350 nm": 7.9}, "mean_interband_ε2_from_800_to_2500_nm": 14}, "structure": {"cell": {"a": 3.158, "c": 6.157}, "sites": [["Ru", "2g", 0, 0, 0.266], ["Zr", "1c", 0.5, 0.5, 0], ["Al", "1d", 0.5, 0.5, 0.5]], "relaxed_in": "r²SCAN", "starting_structure": "a calculated one from the Open Quantum Materials Database"}, "ground_state": {"method": "r²SCAN", "program": "dft", "energy_above_hull_meV_per_atom": 29, "magnetic_order": "none"}, "notes_on_the_results": {"notes": ["The free electrons' plasma energy is 5.21 eV (5.3 across c and 5.1 along c). The mean ε₁ first rises through zero at 1.26 eV, but with an ε₂ of 9.7 that is too damped to count as a plasmon. The lowest zero that is sharp, or has little loss, is the plasmon at 20.62 eV.", "Up to 8 eV, the mean ε₂ of the transitions between bands has a local peak of 23 at 2.7 eV. It is already over 1 at 0.3 eV, the lowest energy that is looked at, so no onset is given. A clear window, in which it stays under 1 just above the plasmon, is looked for only where the plasmon lies under 5 eV.", "Between 0.5 and 5 eV, a small sphere of it in water absorbs with its most prominent peak at 1.17 eV, where its cross-section for each volume is 12 μm² per μm³ and ε is −1.6 + 8.2i for the polarisation that absorbs most. By 5 eV that cross-section has risen further, to 41. The sphere's plasmon needs ε₁ near −3.5 and a small ε₂.", "From 3.82 eV to 4.15 eV, ε₁ is negative for one polarisation and positive for another, and that is the widest of several such stretches. But to count as hyperbolic it has to be larger in size than ε₂ in both, and no such range is 0.05 eV wide. Within that stretch it comes nearest at 4.00 eV, where ε is −1.8 + 16i across c and 2.4 + 21i along c.", "The remaining notes are on the crystal's structure and ground state.", "Another structure of this formula, one from the Materials Project in space group Fm-3m, lies 26 meV per atom below the crystal."]}, "run_times": {"this_property": ["r²SCAN single point with independent-particle optics (4 atoms, 968 k-points, 484-point k-mesh for the optics, 59 bands, k·p interpolation between the k-points): 37 s on 4 vCPUs (Intel Xeon)."]}}